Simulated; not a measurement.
{"formula": "Li3Ni2SbO6", "space_group": "C2/m", "property": "band gap and magnetic moments under pressure", "method": {"name": "r²SCAN+U (U = 2.4 eV on Ni), from cells of slightly less and more volume with the shape and atoms relaxed, at 0 K", "program": "dft", "known_error": "In our tests of r²SCAN on nine mostly stiff crystals without moments, the gap's dE/d ln V was on average 1.0 eV from the measured one and its dE/dP 7 meV per GPa, though a soft crystal's error per GPa can be many times that, and those tests say nothing of a magnet's slopes."}, "notes": ["The slopes leave out spin–orbit coupling, which can change them.", "The remaining notes are on the crystal's structure and ground state.", "In our tests on oxides of divalent Mn or Ni, the gap in r²SCAN with a U was mostly too narrow, by up to 1.8 eV.", "r²SCAN+U can choose the wrong magnetic order, or give one to a crystal that really has none."], "caution": "The crystal's structure or ground state is in some doubt; see the notes after the results.", "values": {"gap_slope_with_pressure_meV_per_GPa": 28.5, "gap_slope_with_log_volume_eV": -3.38, "least_direct_gap_slope_with_log_volume_eV": -3.48, "log_moment_slope_with_log_volume": 0.0, "hydrostatic_bulk_modulus_GPa": 119}, "structure": {"cell": {"a": 5.181, "b": 8.964, "c": 5.135, "beta": 109.74}, "sites": [["Li", "2a", 0, 0, 0], ["Li", "4g", 0, 0.3248, 0], ["Ni", "4h", 0, 0.1664, 0.5], ["Sb", "2d", 0, 0.5, 0.5], ["O", "4i", 0.2578, 0, 0.7287], ["O", "8j", 0.237, 0.3404, 0.7333]], "relaxed_in": "r²SCAN+U (U = 2.4 eV on Ni)", "starting_structure": "a measured one from the Crystallography Open Database"}, "ground_state": {"method": "r²SCAN+U", "program": "dft", "energy_above_hull_meV_per_atom": 0, "band_gap_eV": 3.69, "band_gap_with_spin_orbit_eV": 3.69, "magnetic_order": "antiferromagnetic"}, "notes_on_the_results": {"notes": ["With 2% less and more volume (steps of 0.02 in ln V), and the shape and atoms relaxed, in the same magnetic order, the pressure changes by +2.48 and −2.27 GPa, which is a bulk modulus of 119 GPa. Each 1% of volume changes a by 0.26%, b by 0.25% and c by 0.47%, and the angles too.", "The r²SCAN+U gap changes by +68 meV when squeezed and by −67 meV when stretched, so dE/d ln V is −3.38 eV and dE/dP is 28.5 meV per GPa.", "The least direct gap changes by +70 meV when squeezed and by −69 meV when stretched, so its dE/d ln V is −3.48 eV and its dE/dP is 29.4 meV per GPa.", "The integral of the spin density's size, which is 0.34 μB per atom, changes by 0.00% when squeezed and by 0.00% when stretched, so d ln m/d ln V is 0.00.", "The remaining notes are on the crystal's structure and ground state.", "Learned potentials relaxed some other structures of this formula and put them higher, and DFT didn't calculate them, so one may still be lower."]}, "run_times": {"this_property": ["r²SCAN+U relaxation in a fixed cell, 9 runs (24 atoms, 192 k-points, spin-polarised): from 39 s (3 steps) to 66 s (4 steps) on 16 vCPUs (AMD EPYC), summing to 7.7 min.", "r²SCAN+U single point with band energies, 3 runs (24 atoms, 192 k-points, bands at 74 k-points, spin-polarised): 31 to 36 s each on 16 vCPUs (AMD EPYC), summing to 99 s.", "Together these used 2.5 vCPU-hours."]}}